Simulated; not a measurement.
{"formula": "HgAuO2", "space_group": "P-1", "property": "spin–orbit splittings at the band edges", "method": {"name": "r²SCAN with spin–orbit coupling", "program": "dft", "known_error": "In our tests on 11 semiconductors with no atom heavier than tellurium, r²SCAN's split-off energies were typically 5% under the measured ones (in Carrier and Wei, arXiv:cond-mat/0403409), while its gaps are usually too narrow, and its spin splittings have had only one test against measurement (Sakano et al., arXiv:1205.3005)."}, "notes": ["The bands, and so the gap, were made self-consistent with spin–orbit coupling, with no atom moved.", "The crystal has an inversion, which with time reversal keeps every level twofold, so no band's spins are split.", "Coordinates of k are in the reciprocal axes of the conventional cell."], "caution": "The crystal's structure or ground state is in some doubt; see the notes after the results.", "structure": {"cell": {"a": 3.931, "b": 5.806, "c": 5.989, "alpha": 68.39, "beta": 73.15, "gamma": 90.28}, "sites": [["Hg", "2i", 0.2297, 0.7552, 0.4544], ["Au", "1a", 0, 0, 0], ["Au", "1e", 0.5, 0.5, 0], ["O", "2i", 0.2971, 0.2214, 0.3391], ["O", "2i", 0.3263, 0.3263, 0.8106]], "relaxed_in": "r²SCAN", "starting_structure": "a calculated one from the Alexandria database"}, "values": {"r²SCAN_gap_without_the_coupling_eV": 0.56, "r²SCAN_gap_with_the_coupling_eV": 0.57, "valence_top_at": "zone-boundary point k = (0.5, −0.5, 0)", "conduction_bottom_at": "zone-boundary point k = (0, 0.5, 0.5)", "valence_spin_splitting_meV": 0, "valence_spin_splitting_coefficient_α_eV_Å": 0, "conduction_spin_splitting_meV": 0, "conduction_spin_splitting_coefficient_α_eV_Å": 0}, "ground_state": {"method": "r²SCAN", "program": "dft", "energy_above_hull_meV_per_atom": 55, "magnetic_order": "none"}, "notes_on_the_results": {"notes": ["Without the coupling, neither edge is a threefold level that lies clear of the other bands, so no split-off energy is given.", "The remaining notes are on the crystal's structure and ground state.", "In our tests on compounds of Rh, Ir, Pd, Pt or Au with oxygen or a halogen, so narrow a gap in r²SCAN was typically 45 to 65% narrower than HSE06's, which may itself be too wide."]}, "run_times": {"this_property": ["r²SCAN+SOC single point with band energies (8 atoms, 140 k-points, with a search for the band edges over many further k-points): 9 s on 16 vCPUs (AMD EPYC)."]}}